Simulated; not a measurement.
{"formula": "ScHf3C2S2", "space_group": "P3m1", "property": "vacancy", "of": {"defect": "S vacancy", "site": ["S", "1a", 0, 0, 0.6477], "charge": 0}, "method": {"name": "r²SCAN supercell, relaxed in a fixed cell", "program": "dft", "known_error": "In 25 pure metals the vacancy's energy was 0.3 eV from the measured one on average and up to 1.1 eV off; no alloy or metallic compound was checked, and of magnetic compounds only two oxides, whose O vacancies were 0.3 and 0.9 eV too high."}, "notes": ["It is in a supercell of 72 atoms that repeats every 10.2 Å.", "In the compound the chemical potential of S is at most its element's, and wherever it is lower, the vacancy costs less by as much.", "An element's sites are numbered in the order in which the structure lists them.", "The values leave out spin–orbit coupling."], "values": {"formation_energy_with_its_atom_put_in_its_element_eV": 4.44, "the_same_with_no_atom_moved_eV": 4.52, "element_as": "orthorhombic S₈ (space group Fddd)", "change_of_net_moment_muB": 0.0}, "structure": {"cell": {"a": 3.391, "c": 12.023}, "sites": [["Sc", "1a", 0, 0, 0], ["Hf", "1a", 0, 0, 0.298], ["Hf", "1b", "1/3", "2/3", 0.4975], ["Hf", "1b", "1/3", "2/3", 0.7991], ["C", "1c", "2/3", "1/3", 0.398], ["C", "1c", "2/3", "1/3", 0.8951], ["S", "1a", 0, 0, 0.6477], ["S", "1b", "1/3", "2/3", 0.1511]], "relaxed_in": "r²SCAN", "starting_structure": "a calculated one from the Open Quantum Materials Database"}, "ground_state": {"method": "r²SCAN", "program": "dft", "energy_above_hull_meV_per_atom": 42, "magnetic_order": "none"}, "notes_on_the_results": {"notes": ["Of the sites that DFT relaxed, the cheapest is S1.", "Relaxing moves the nearest atoms: 6 Hf by 0.01 Å outwards.", "A learned potential (PET-OMat) gave DFT its first guesses, and found no other low minimum by pushing the atoms around this vacancy. Also relaxed: S2, 0.05 eV higher (its largest move is S's 0.04 Å)."]}, "run_times": {"this_property": ["The learned potential PET-OMat, relaxations of a supercell with a vacancy (71 atoms, 2 defect positions): 44 s on 16 vCPUs (AMD EPYC).", "r²SCAN relaxation in a fixed cell, 3 runs (18 k-points): from 38 s (71 atoms, 4 steps) to 1.8 min (71 atoms, 5 steps) on 16 vCPUs, summing to 3.2 min.", "r²SCAN single point, 9 runs: from 32 s (8 atoms, 1,296 k-points) to 3.5 min (71 atoms, 18 k-points, spin-polarised) on 16 vCPUs, summing to 15 min.", "r²SCAN single point (8 atoms, 162 k-points): 24 s on 4 vCPUs (Intel Xeon).", "Together these used 5.0 vCPU-hours.", "Its runs, timed or not, include those on the perfect crystal, but not any shared ones behind its element's energy."]}}